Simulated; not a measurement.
{"property": "migration barrier, by several methods", "host": "Si3N4", "host_structure": "β-phase", "defect": "interstitial Ar", "charge": 0, "unpaired_electrons": 0, "definition": "The highest point of the lowest path that was found on which the guest can travel without end in at least one direction, counted from the defect's lowest form (a form is a relaxed local minimum), at a fixed charge and spin. As for diffusion in equilibrium, the path needn't pass through that form, though a guest that starts there has to get out of it first. The guest may take a host atom's site while that atom stays beside it (within 3.3 Å for the lowest form, unless the path has a lower one, and about 4.3 Å on the way, or 0.3 Å more in the larger cell). It leaves out the energy to form the defect, and any trapping at others. That path is r²SCAN's, for travel along [0 0 1]. Only this charge was tried. It needn't be the stable one at a given Fermi level.", "in_every_method": "The structures are r²SCAN's, in fixed supercells on the host's r²SCAN lattice, and the other methods' values are at those. A method shares the doubts of those that it builds on. There is no zero-point, thermal or spin–orbit term, and the two functionals have no added dispersion term. The values are for supercells with no spin polarisation, and a state with opposite moments on two parts of the defect can be lower.", "check_against_measurements": "Only the two functionals were set against measurements of anything like this defect. The search can miss a lower form or path, which no later method would mend, and a measured barrier can include trapping or be along a harder direction.", "methods": [{"method": "r²SCAN", "program": "dft", "how": "Plane-wave PAW DFT, on the host's r²SCAN lattice, with the supercell fixed and all atoms free. Forms were relaxed from many starts and joined by climbing-image elastic bands, in r²SCAN at 420 eV, in 126 sites with one mean-value k-point. The search then went on from its low forms and hops in 280 sites with the Γ point. In all it took 51 relaxations and 26 bands in r²SCAN. r²SCAN's barrier is from single points on the deciding structures, at 520 eV with one mean-value k-point. Those runs were made earlier, and aren't among the times below.", "known_error": "It missed 10 loosely measured barriers of interstitials, most in nitrides, by 0.43 eV on average (at worst 1.15 too low).", "barrier_eV": 0.05}, {"method": "HSE06", "program": "dft", "how": "r²SCAN's value, plus the change from r²SCAN to HSE06 in self-consistent single points, in 126 sites at 520 eV with one mean-value k-point.", "known_error": "With its own structures it did about as well as r²SCAN on those.", "barrier_eV": 0.05}, {"method": "RPA+ on r²SCAN's orbitals", "program": "dft", "how": "r²SCAN's value, plus the change from r²SCAN to exact exchange with random-phase correlation and a local short-range correction, evaluated once on r²SCAN's orbitals. That is for the whole cell of 126 sites at 500 eV, without the cores' correlation, at the one k-point (½, ½, 0).", "known_error": "It wasn't checked on this sort of defect, and was no nearer than r²SCAN to other guests' measured barriers. Another k-point moved its change by up to 0.24 eV in a test with a small gap, and by 0.03 or less in four others.", "barrier_eV": 0.04, "each_run_with_its_scf": ["24.4 minutes on 32 vCPUs, with 25 GiB", "22.8 minutes on 32 vCPUs, with 25 GiB"]}, {"method": "RPA+ on HSE06's orbitals", "program": "dft", "how": "HSE06's value, plus the change from HSE06 to exact exchange with random-phase correlation and a local short-range correction, evaluated once on HSE06's orbitals. That is for the whole cell of 126 sites at 500 eV, without the cores' correlation, at the one k-point (½, ½, 0).", "known_error": "It wasn't checked on this sort of defect, and was no nearer than r²SCAN to other guests' measured barriers. Other k-points moved its change by up to 0.05 eV in five hops in Si and Ge.", "barrier_eV": 0.05, "each_run_with_its_scf": ["26.1 minutes on 32 vCPUs, with 32 GiB", "27.3 minutes on 32 vCPUs, with 32 GiB"]}, {"method": "CCSD(T) embedded in RPA+", "program": "dft", "how": "The value in RPA+ on HSE06's orbitals, plus the change when coupled cluster with singles, doubles and perturbative triples replaces it for 80 electrons on and around 1 Ar, 9 N and 6 Si, in the same cell and at the same k-point. It keeps about 8 to 11 virtual natural orbitals for each occupied one, with an MP2 correction for more. The rest of the crystal stays in RPA+.", "known_error": "It wasn't checked on this sort of defect, and was no nearer than r²SCAN to other guests' measured barriers. A larger region or more virtual orbitals moved it by up to 0.03 eV in five simple closed-shell hops.", "barrier_eV": 0.05, "each_run_with_its_scf_and_rpa": ["64.9 minutes on 60 vCPUs, with 51 GiB", "61.4 minutes on 60 vCPUs, with 52 GiB"]}], "warnings_in_those_runs": {"correlation_precision": "With these settings, the correlated method runs partly below double precision."}, "structures": {"about": "r²SCAN's places in the smaller cell, in Å, of the atoms near the change, at the minimum and then at the saddle, where like atoms are paired by nearness. The saddle needn't lie beside the minimum, so the arrows needn't show a single hop, and an atom's periodic image may be nearer to the guest than the place that is shown. A star marks CCSD(T)'s region.", "unit_cell_ang": [[7.605, 0.0, 0.0], [-3.803, 6.587, 0.0], [0.0, 0.0, 2.906]], "supercell_ang": [[0.0, 0.0, 8.717], [0.0, 13.173, 0.0], [-11.408, -6.587, 0.0]], "atoms": ["Ar* 0.00 0.00 0.00 → 0.00 0.00 -0.72", "N* 1.45 2.13 0.00 → 1.43 2.10 0.00", "N* -2.57 0.19 0.00 → -2.53 0.19 0.00", "N* 1.12 -2.32 0.00 → 1.10 -2.29 0.00", "N* -1.05 2.20 -1.44 → -1.10 2.29 -1.45", "N* -1.38 -2.01 -1.44 → -1.43 -2.10 -1.45", "N* 2.43 -0.19 -1.44 → 2.53 -0.19 -1.45", "Si* -0.21 2.73 0.00 → -0.22 2.73 0.00", "Si* -2.26 -1.55 0.00 → -2.26 -1.55 0.00", "Si* 2.47 -1.18 0.00 → 2.47 -1.18 0.00", "N* -1.05 2.20 1.44 → -1.01 2.16 1.44", "Si* 2.24 1.55 -1.44 → 2.26 1.55 -1.44", "Si* 0.22 -2.72 -1.44 → 0.22 -2.73 -1.44", "Si* -2.46 1.16 -1.44 → -2.47 1.18 -1.44", "N* -1.38 -2.01 1.44 → -1.36 -1.96 1.44", "N* 2.43 -0.19 1.44 → 2.38 -0.20 1.44", "Si 2.24 1.55 1.45 → 2.22 1.54 1.45", "Si -2.46 1.16 1.45 → -2.44 1.15 1.45", "Si 0.22 -2.72 1.45 → 0.23 -2.69 1.45", "N 1.37 1.96 -2.89 → 1.36 1.96 -2.88", "N 1.02 -2.17 -2.89 → 1.02 -2.16 -2.88", "N -2.39 0.20 -2.89 → -2.38 0.20 -2.88"]}, "run_times": ["r²SCAN single point, in the DFT code, 2 runs (127 atoms): 10 to 11 s each on 16 vCPUs (AMD EPYC).", "HSE06 single point, in the DFT code, 2 runs (127 atoms): 54 to 56 s each on 16 vCPUs (AMD EPYC).", "RPA+ single point on r²SCAN's orbitals, in the DFT code, 2 runs (127 atoms): 1,371 to 1,467 s each on 32 vCPUs (AMD EPYC).", "RPA+ single point on HSE06's orbitals, in the DFT code, 2 runs (127 atoms): 1,564 to 1,642 s each on 32 vCPUs (AMD EPYC).", "CCSD(T) within RPA+ single point on HSE06's orbitals, in the DFT code, 2 runs (127 atoms): 3,685 to 3,897 s each on 60 vCPUs (AMD EPYC)."]}